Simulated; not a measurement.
{"formula": "Na(NH3)2Br", "space_group": "C2/c", "property": "relaxed structure and formation energy", "method": {"name": "r²SCAN+rVV10", "program": "dft", "known_error": "On molecular and organic crystals with hydrogen in our tests, none with a Hubbard U, it put 14 formation energies 0.1 eV per atom below their measured enthalpies, and made volumes 5% too small, on average. Its competing phases and elements may have used any of our builds. Put on one zero, their energies agreed within 0.13 meV per atom in nine of ten, but about one magnetic run in fifty ended in another state."}, "notes": ["The hull is built from a list of measured and predicted phases of these elements, in the same method. Most of those were relaxed by a learned potential and then loosely by DFT, which in a few left the potential's cell as it was.", "The formation energy leaves out zero-point energy, which matters with so much hydrogen, and in our tests those of compounds rich in N–H bonds lay 0.06 to 0.19 eV per atom below their measured enthalpies.", "A label such as H1 counts that element's sites, in the structure's order.", "The formation energy is relative to bcc Na, N₂ molecules, H₂ molecules and solid Br₂.", "Our list of phases has no other structure of this formula, so none was compared.", "The gap in r²SCAN+rVV10 is typically 20 to 30% too narrow, by our tests."], "structure": {"cell": {"a": 10.961, "b": 7.399, "c": 6.039, "beta": 102.9}, "sites": [["Na", "4e", 0, 0.1888, 0.25], ["N", "8f", 0.1805, 0.3852, 0.3086], ["H", "8f", 0.1384, 0.4935, 0.762], ["H", "8f", 0.2335, 0.4022, 0.468], ["H", "8f", 0.2569, 0.1377, 0.7897], ["Br", "4e", 0, 0.8027, 0.25]], "relaxed_in": "r²SCAN+rVV10", "before_relaxation": {"source": "a calculated one from the Alexandria database", "space_group": "C2/c", "cell": {"a": 10.874, "b": 7.66, "c": 6.454, "beta": 95.78}, "sites": [["Na", "4e", 0, 0.1888, 0.25], ["N", "8f", 0.1704, 0.3918, 0.3313], ["H", "8f", 0.1339, 0.4855, 0.8045], ["H", "8f", 0.1907, 0.3837, 0.4891], ["H", "8f", 0.2462, 0.1126, 0.7302], ["Br", "4e", 0, 0.8129, 0.25]]}}, "values": {"formation_energy_eV_per_atom": -0.645, "energy_above_hull_meV_per_atom": 7, "cohesive_energy_eV_per_atom": 3.27, "band_gap_eV": 4.45, "gap_is_direct": false, "least_direct_gap_eV": 4.63, "density_g_per_cm3": 1.91, "volume_Å3_per_atom": 11.93, "magnetic_order": "none", "dimensions_of_bonding": 1, "is_polar": false, "nearest_neighbours_Å": {"N–H": 1.01, "Na–N": 2.42, "H–Br": 2.66}, "neighbours": {"Na": "2 N at 2.42 Å (106° apart) and 3 Br (1 at 2.86 and 2 at 3.02 Å) [NaN₂Br₃ trigonal bipyramid]", "N": "3 H (1 at 1.01 and 2 at 1.02 Å) and 1 Na at 2.42 Å", "H1": "1 N at 1.02 Å, facing 1 Br at 2.66 Å (N–H···Br 163°)", "H2": "1 N at 1.01 Å, facing 1 N at 2.58 Å (N–H···N 117°)", "H3": "1 N at 1.02 Å, facing 1 Br at 2.81 Å (N–H···Br 140°)", "Br": "2 H at 2.66 Å (bonded to other atoms) and 3 Na (1 at 2.86 and 2 at 3.02 Å)"}, "lowest_mixture_of_other_formulas": [{"formula": "NH3", "space_group": "P2_13", "share_of_atoms": 0.8, "formation_energy_eV_per_atom": -0.365, "structure_is_from": "the Materials Project"}, {"formula": "NaBr", "space_group": "Fm-3m", "share_of_atoms": 0.2, "formation_energy_eV_per_atom": -1.8, "structure_is_from": "the Materials Project"}], "energy_above_that_mixture_meV_per_atom": 7}, "notes_on_the_results": {"notes": ["DFT reaches this structure both by itself and after a learned potential has taken the relaxation's first steps. No distortion of lower symmetry was looked for, except any that an order of spins or orbitals brings, so the crystal may be unstable against one.", "Through its 2 N and 3 Br, Na shares edges with 2 Na, and corners with 2 Na (Na–Br–Na 178°).", "The strongest bonds, judged by their lengths, form chains, and the shortest contact between those is H–H at 2.26 Å. Between atoms other than H it is N–N at 3.18 Å.", "No moments survive from a start with parallel spins.", "The band gap is indirect, from the zone-boundary point k = (1, 0, 0) to Γ. The least direct gap lies at Γ. Here k is in the reciprocal axes of the conventional cell."]}, "run_times": {"relaxation_and_ground_state": ["The learned potential PET-MAD, first guess at the structure, which DFT may not use (20 atoms): 21 s on 4 vCPUs (AMD EPYC).", "r²SCAN+rVV10 single point, 2 runs (20 atoms, spin-polarised): 5 s (48 k-points) and 5 s (36 k-points) on 16 vCPUs.", "r²SCAN+rVV10 relaxation, 4 runs (20 atoms): from 8 s (24 k-points, 8 steps) to 28 s (30 k-points, 11 steps) on 16 vCPUs, summing to 60 s.", "r²SCAN+rVV10 single point with band energies, 2 runs (20 atoms, 48 k-points): 4 s (bands at 106 k-points) and 6 s (bands at 18 k-points) on 16 vCPUs.", "r²SCAN+rVV10 single point with band energies (20 atoms, 48 k-points, bands at 8 k-points): 11 s on 4 vCPUs (Intel Xeon).", "Together these used 23 vCPU-minutes."]}}